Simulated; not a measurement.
{"formula": "MnAl2TiO6", "space_group": "R3", "property": "altermagnetism and spin splitting", "method": {"name": "r²SCAN+U (U = 1.7 eV on Mn and 1.4 eV on Ti)", "program": "dft", "known_error": "Its classing of a given order agreed with a second analysis for all 137 antiferromagnets in our tests, so it is as sure as the calculated order and structure."}, "notes": ["The remaining notes are on the crystal's structure and ground state.", "In our tests on oxides of divalent Mn or Ni, the gap in r²SCAN with a U was mostly too narrow, by up to 1.8 eV.", "r²SCAN+U can choose the wrong magnetic order, or give one to a crystal that really has none."], "structure": {"cell": {"a": 4.983, "c": 13.307}, "sites": [["Mn", "3a", 0, 0, 0], ["Al", "3a", 0, 0, 0.2199], ["Al", "3a", 0, 0, 0.7206], ["Ti", "3a", 0, 0, 0.514], ["O", "9b", 0.0294, 0.3421, 0.7936], ["O", "9b", 0.0717, 0.718, 0.2882]], "relaxed_in": "r²SCAN+U (U = 1.7 eV on Mn and 1.4 eV on Ti)", "starting_structure": "a calculated one from the Alexandria database"}, "values": {"is_altermagnet": false, "largest_spin_moment_within_a_sphere_μB": 4.1}, "ground_state": {"method": "r²SCAN+U", "program": "dft", "energy_above_hull_meV_per_atom": 60, "magnetic_order": "antiferromagnetic"}, "notes_on_the_results": {"notes": ["In the calculated order, spins are parallel out to 4.98 Å, and opposed in all of the Mn–Mn pairs at 5.29 Å and in all at 7.27 Å. The real crystal's pattern can be another.", "It isn't an altermagnet, since a translation takes one spin's atoms to the other's, which makes the two spins' bands the same at every k-point. None of the orders that were searched is one."]}}